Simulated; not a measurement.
{"formula": "YBiSe3", "space_group": "R3m", "property": "refractive index and optical absorption", "method": {"name": "r²SCAN+rVV10 by independent particles, moved to HSE06's gap, without excitons, local fields, phonons or spin–orbit coupling", "program": "dft", "known_error": "In our test on PbTe, whose gap spin–orbit coupling nearly closes, this method falsely made it a solar cell of 28% efficiency."}, "notes": ["Local fields would lower the index and the absorption most for light polarised perpendicular to its layers. In our tests on four layered semiconductors, that index less the one within the layers was 0.2 to 0.6 too high, so a large birefringence may be half the real one, and a small one many times too small or of the wrong sign. If p, d or f levels of Bi form a band edge, spin–orbit coupling mixes them, which can brighten a weak or forbidden transition, though not one that parity forbids, and can shrink the spread between polarisations.", "The onsets share the error of HSE06's gap. In our tests on 56 compounds of Tl, Pb or Bi, HSE06 without spin–orbit coupling missed the measured gap by 0.5 eV on average, and was usually too wide.", "Coordinates of k are in the reciprocal axes of the conventional cell.", "The remaining notes are on the crystal's structure and ground state.", "Without spin–orbit coupling, the gap in r²SCAN+rVV10 of a compound of Pb, Bi or Po can be far wider than the real one, as it is in PbTe and Bi₂Te₃.", "With spin–orbit coupling a gap in r²SCAN+rVV10 is usually too narrow, so it needn't be nearer the real one than the gap without."], "caution": "Some of these results are doubtful; see the notes after them.", "values": {"refractive_index_at_long_wavelengths": 3.19, "electronic_permittivity": 10.1, "refractive_index_at_589_nm": 3.93, "refractive_index_at_589_nm_by_polarisation": {"across c": 4.08, "along c": 3.59}, "birefringence_at_long_wavelengths": 0.182, "birefringence_at_589_nm": 0.498, "abbe_number": null, "onset_of_direct_absorption_at_1_per_μm_eV": 1.7, "onset_above_band_gap_eV": 0.13, "onset_of_direct_absorption_at_10_per_μm_eV": 2.3, "direct_absorption_at_589_nm_per_μm": 5.2, "efficiency_of_an_ideal_solar_cell_0.5_μm_thick_by_direct_absorption_percent": 26.8}, "structure": {"cell": {"a": 4.126, "c": 29.047}, "sites": [["Y", "3a", 0, 0, 0], ["Bi", "3a", 0, 0, 0.201], ["Se", "3a", 0, 0, 0.3815], ["Se", "3a", 0, 0, 0.6048], ["Se", "3a", 0, 0, 0.8151]], "relaxed_in": "r²SCAN+rVV10", "starting_structure": "a calculated one, made by putting other elements into a structure from the Materials Project or the Crystallography Open Database and relaxing it with the learned potential PET-OMat"}, "ground_state": {"method": "r²SCAN+rVV10", "program": "dft", "energy_above_hull_meV_per_atom": 36, "magnetic_order": "none"}, "notes_on_the_results": {"notes": ["Spin–orbit coupling takes much of HSE06's gap, so this spectrum, which lacks it, may be far from the real one.", "Every transition is moved up by 0.21 eV, which makes the least direct gap 1.57 eV, as in HSE06. That is also its band gap.", "The transition across r²SCAN+rVV10's least direct gap, at the zone-boundary point k = (0, 0, 1.5), is weak: its Kane energy 2|p|²/m is 0.72 eV, as a mean over polarisations (0.00 across c and 2.2 along c). The first transition at that point whose mean Kane energy is 1 eV or more lies 0.53 eV higher.", "Some polarisation reaches 1 per μm at 1.61 eV, and at 1.74 eV all of them do, a spread of 0.13 eV. By axis, it is first reached at 1.74 eV across c and 1.61 eV along c.", "Up to 9 eV, the mean ε₂, smoothed, has a peak of 22 at 4.0 eV.", "Light of 589 nm lies above the direct gap, so the index there is the real part of a complex one, which we haven't tested and which can change fast with the wavelength. The mean index rises by 0.4273 from 656 to 486 nm, for an Abbe number of 6.9, which doesn't count, since the crystal absorbs at or near those wavelengths.", "Sunlight (AM1.5G) offers 26.7 mA/cm² above the band gap of 1.57 eV, of which a film 500 nm thick on a mirror, with no reflection at its front, absorbs 23.0. With only the radiative loss of a perfect absorber with that gap, a film's efficiency would be 26.8%.", "Spin–orbit coupling, which is left out, narrows the least direct gap by 0.85 eV, and may move the onsets by as much. The absorption at 589 nm could then be much stronger. A solar cell's efficiency could be far from this one."]}, "run_times": {"this_property": ["HSE06 single point with band energies (5 atoms, 121 k-points, bands at 2 k-points): 57 s on 16 vCPUs (Intel Xeon).", "r²SCAN+rVV10 single point with independent-particle optics, 2 runs (5 atoms, 121 k-points): 19 s (1 k-point for the optics, 14 empty bands) and 2.5 min (31 empty bands) on 4 vCPUs (Intel Xeon).", "Together these used 26 vCPU-minutes."]}}